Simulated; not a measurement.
{"formula": "ScFe2Si2", "space_group": "I4/mmm", "property": "orbital make-up of the electronic states", "method": {"name": "r²SCAN, with Löwdin's projections of the states", "program": "our DFT code", "known_error": "In our tests on 61 crystals, our DFT code and VASP agreed within 0.05 eV on a centre and 1 point on a share nine times in ten, but another choice of orbitals often changes a share by 10 to 60% of itself, and typically moves a centre by 0.1 eV, or by 0.3 for an early metal's d and 0.7 for a metal's p."}, "notes": ["Our DFT code projects the states on free atoms' orbitals, made orthogonal by Löwdin's method, and our own script averages over energy, so counts and shares are approximate.", "A shell's centre is the mean energy of the middle 80% of its filled states, over all its element's atoms, and its marks are the means around their 10% and 90% points. Its count includes its share of the bonds, so a formally empty shell has one too.", "Energies are from the Fermi level, and states are counted down to −12 eV, or −17 for Sc 3d and Si 3p. A shell may have gaps between its marks, so its centre is a mean and needn't be a level. Weight in a distant band can pull a mark far out, and the centre too.", "Densities of states are of both spins, and are converged to about 5%, except beside narrow peaks and in dips. Those at the Fermi level are averaged over about 0.1 eV, so beside a steep edge they take in its tail.", "The rest of the states lies in shells that aren't named, such as most elements' outer s, or in no orbital, as between the atoms. Most metals' empty p shells aren't projected on, so their neighbours' counts and shares take in part of that weight.", "The d shell of Sc is wide enough to take in part of the neighbours' states, so its weight in the filled states and at the Fermi level can be too high.", "The remaining notes are on the crystal's structure and ground state.", "r²SCAN puts the magnetic metals Cr, Fe and Co too low in energy beside many of their compounds, so one that has been made can seem unstable, most of all where that element is among its competing phases.", "r²SCAN can give a metal moments that are too large, or that the real one lacks, and can choose the wrong order."], "structure": {"cell": {"a": 3.705, "c": 10.472}, "sites": [["Sc", "2a", 0, 0, 0], ["Fe", "4d", 0, 0.5, 0.25], ["Si", "4e", 0, 0, 0.3903]], "relaxed_in": "r²SCAN", "starting_structure": "a calculated one from the Alexandria database"}, "values": {"filled_shells": {"Sc 3d": {"electrons_per_atom": 2.0, "centre_eV": -2.3, "lower_mark_eV": -6.9, "upper_mark_eV": -0.4}, "Fe 3d": {"electrons_per_atom": 6.8, "centre_eV": -2.86, "lower_mark_eV": -4.8, "upper_mark_eV": -0.9}, "Si 3p": {"electrons_per_atom": 3.3, "centre_eV": -3.8, "lower_mark_eV": -6.9, "upper_mark_eV": -1.2}}, "states_at_the_fermi_level_per_eV_per_atom": 0.35, "mean_states_per_eV_per_atom_in_ranges_from_the_fermi_level": {"−1.5 to 0 eV": 0.6, "−0.3 to 0 eV": 0.41, "0 to 0.3 eV": 0.38, "0 to 1.5 eV": 0.69}, "shares_at_the_fermi_level_percent": {"Fe 3d": 48, "Sc 3d": 26, "Si 3p": 17, "the rest": 9}, "states_at_the_fermi_level_per_eV_per_atom_of_its_element": {"Sc 3d": 0.45, "Fe 3d": 0.42, "Si 3p": 0.15}}, "ground_state": {"method": "r²SCAN", "program": "our DFT code", "energy_above_hull_meV_per_atom": 30, "magnetic_order": "ferromagnetic"}, "notes_on_the_results": {"notes": ["Within 1.5 eV of the Fermi level the density of states, per eV and atom and averaged over about 0.1 eV, is highest (1.33) at +0.95 eV. It stays above half of that from +0.63 to +1.18 eV. Within 1.5 eV of the Fermi level it is lowest (0.34) at −0.05 eV.", "The remaining notes are on the crystal's structure and ground state.", "The crystal lies 30 meV per atom above another structure of this formula, a measured one (COD 8104171) in space group Pbcm."]}, "run_times": {"this_property": ["Our DFT code, r²SCAN single point with density of states (5 atoms, 10×10×10 k-mesh, 19×19×19 k-mesh for the density of states, spin-polarised): 33 s on 16 vCPUs (Intel Xeon)."]}}